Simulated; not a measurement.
{"formula": "LiMnHP2O7", "space_group": "P-1", "property": "orbital make-up of the electronic states", "method": {"name": "r²SCAN+U (U = 1.7 eV on Mn), with Löwdin's projections of the states", "program": "our DFT code", "known_error": "In our tests on eleven compounds of Cr to Ni, VASP's U, which acts on other orbitals than our DFT code's, gave the d states 1 to 9 points more of the valence edge, in one made the lowest empty state another band's, and moved the d states' centre up by up to 0.4 eV and the anion's p down by up to 0.6 in the five where those were compared, while another choice of orbitals often changes a share by 10 to 60% of itself."}, "notes": ["Our DFT code projects the states on free atoms' orbitals, made orthogonal by Löwdin's method, and our own script averages over energy, so counts and shares are approximate.", "A shell's centre is the mean energy of the middle 80% of its filled states, over all its element's atoms, and its marks are the means around their 10% and 90% points. Its count includes its share of the bonds, so a formally empty shell has one too.", "Energies are from the valence-band top, and states are counted down to −12 eV. A shell may have gaps between its marks, so its centre is a mean and needn't be a level. Weight in a distant band can pull a mark far out, and the centre too.", "The U lowers the filled states of the shell that it acts on and raises the empty ones, so these figures depend on its size.", "The shares of the highest filled and the lowest empty state are means over any states that are degenerate with them. Those within 0.3 eV can differ, since a flatter band nearby can outweigh that state.", "The remaining notes are on the crystal's structure and ground state.", "In our tests on oxides of divalent Mn or Ni, the gap in r²SCAN with a U was mostly too narrow, by up to 1.8 eV.", "r²SCAN+U can choose the wrong magnetic order, or give one to a crystal that really has none."], "caution": "Some of these results are doubtful; see the notes after them.", "values": {"filled_shells": {"Mn 3d": {"electrons_per_atom": 5.2, "centre_eV": -2.0, "lower_mark_eV": -4.8, "upper_mark_eV": -0.2}, "H 1s": {"electrons_per_atom": 0.4, "centre_eV": -9.08, "lower_mark_eV": -11.6, "upper_mark_eV": -5.8}, "P 3p": {"electrons_per_atom": 1.1, "centre_eV": -6.77, "lower_mark_eV": -10.4, "upper_mark_eV": -3.7}, "O 2p": {"electrons_per_atom": 5.1, "centre_eV": -4.42, "lower_mark_eV": -8.3, "upper_mark_eV": -2.0}}, "shares_within_0.3_eV_of_the_valence_band_top_percent": {"Mn 3d": 58, "O 2p": 36, "P 3p": 1, "the rest": 5}, "shares_within_0.3_eV_of_the_conduction_band_bottom_percent": {"Mn 3d": 10, "O 2p": 3, "H 1s": 2, "P 3p": 1, "the rest": 84}, "shares_of_the_highest_filled_state_percent": {"Mn 3d": 57, "O 2p": 38, "P 3p": 1, "the rest": 4}, "shares_of_the_lowest_empty_state_percent": {"Mn 3d": 4, "H 1s": 2, "O 2p": 2, "P 3p": 1, "the rest": 91}}, "structure": {"cell": {"a": 6.496, "b": 6.462, "c": 6.577, "alpha": 88.19, "beta": 69.4, "gamma": 82.95}, "sites": [["Li", "2i", 0.2266, 0.3938, 0.343], ["Mn", "2i", 0.1046, 0.1526, 0.7757], ["H", "2i", 0.347, 0.6599, 0.9957], ["P", "2i", 0.227, 0.6577, 0.7296], ["P", "2i", 0.36, 0.892, 0.3157], ["O", "2i", 0.0537, 0.8251, 0.8629], ["O", "2i", 0.1283, 0.481, 0.6649], ["O", "2i", 0.2284, 0.0953, 0.4219], ["O", "2i", 0.2314, 0.7639, 0.2199], ["O", "2i", 0.3889, 0.7477, 0.5163], ["O", "2i", 0.3915, 0.5809, 0.8508], ["O", "2i", 0.4054, 0.0957, 0.8287]], "relaxed_in": "r²SCAN+U (U = 1.7 eV on Mn)", "starting_structure": "a calculated one from the Materials Project"}, "ground_state": {"method": "r²SCAN+U", "program": "our DFT code", "energy_above_hull_meV_per_atom": 26, "magnetic_order": "antiferromagnetic"}, "notes_on_the_results": {"notes": ["What a shell has below the lowest energy that is counted, as in the 2s bands of N, O and F, is left out, so its count can be short. That limit may run through a band here, so the marks and centres of H 1s and P 3p may depend on it.", "The rest of the states lies in shells that aren't named, such as most elements' outer s, or in no orbital, as between the atoms. At the conduction-band bottom it is so large that the named shells are a poor description. Most metals' empty p shells aren't projected on, so their neighbours' counts and shares take in part of that weight."]}, "run_times": {"this_property": ["Our DFT code, r²SCAN+U single point with density of states (48 atoms, 36 k-points, 378-point k-mesh for the density of states, spin-polarised): 4.0 min on 16 vCPUs (Intel Xeon)."]}}